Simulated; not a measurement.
{"formula": "CH4LiO3P", "space_group": "P2_1/c", "property": "spin–orbit splittings at the band edges", "method": {"name": "r²SCAN with spin–orbit coupling", "program": "dft", "known_error": "In our tests on 11 semiconductors with no atom heavier than tellurium, r²SCAN's split-off energies were typically 5% under the measured ones (in Carrier and Wei, arXiv:cond-mat/0403409), while its gaps are usually too narrow, and its spin splittings have had only one test against measurement (Sakano et al., arXiv:1205.3005)."}, "notes": ["The bands, and so the gap, were made self-consistent with spin–orbit coupling, with no atom moved.", "The crystal has an inversion, which with time reversal keeps every level twofold, so no band's spins are split.", "Coordinates of k are in the reciprocal axes of the conventional cell.", "The remaining notes are on the crystal's structure and ground state.", "The gap in r²SCAN+rVV10 is typically 20 to 30% too narrow, by our tests."], "structure": {"cell": {"a": 9.185, "b": 4.577, "c": 9.256, "beta": 96.82}, "sites": [["Li", "4e", 0.0062, 0.0949, 0.1405], ["H", "4e", 0.2244, 0.6734, 0.538], ["H", "4e", 0.3368, 0.1298, 0.7691], ["H", "4e", 0.4085, 0.0107, 0.2973], ["H", "4e", 0.4489, 0.221, 0.9339], ["C", "4e", 0.3648, 0.1995, 0.35], ["P", "4e", 0.2044, 0.0953, 0.429], ["O", "4e", 0.0962, 0.5586, 0.8189], ["O", "4e", 0.1415, 0.1329, 0.9945], ["O", "4e", 0.2595, 0.6219, 0.057]], "relaxed_in": "r²SCAN+rVV10", "starting_structure": "a measured one from the Crystallography Open Database"}, "values": {"r²SCAN_gap_without_the_coupling_eV": 6.46, "r²SCAN_gap_with_the_coupling_eV": 6.46, "valence_top_at": "near k = (0, 0.46, 0)", "conduction_bottom_at": "Γ", "valence_spin_splitting_meV": 0, "valence_spin_splitting_coefficient_α_eV_Å": 0, "conduction_spin_splitting_meV": 0, "conduction_spin_splitting_coefficient_α_eV_Å": 0}, "ground_state": {"method": "r²SCAN+rVV10", "program": "dft", "energy_above_hull_meV_per_atom": 27, "magnetic_order": "none"}, "notes_on_the_results": {"notes": ["Without the coupling, neither edge is a threefold level that lies clear of the other bands, so no split-off energy is given."]}, "run_times": {"this_property": ["r²SCAN single point (40 atoms, 24 k-points): 15 s on 4 vCPUs (AMD EPYC).", "r²SCAN single point (40 atoms, 96 k-points): 13 s on 16 vCPUs (AMD EPYC).", "r²SCAN single point with band energies, 3 runs (40 atoms, 24 k-points): from 9 s (bands at 27 k-points) to 17 s (bands at 84 k-points) on 16 vCPUs (AMD EPYC), summing to 38 s.", "r²SCAN+SOC single point with band energies (40 atoms, 24 k-points, with a search for the band edges over many further k-points): 19 s on 16 vCPUs (AMD EPYC).", "Together these used 20 vCPU-minutes."]}}